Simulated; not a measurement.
{"formula": "Sr2TiO(PO4)2", "space_group": "Cc", "property": "doping limits", "method": {"name": "r²SCAN supercells of the charged native defects, at one k-point, corrected for their size, and set against HSE06's band edges", "program": "VASP 6.6.1, with our DFT code for the band edges and the permittivity, and pydefect 0.10.1 for the correction", "known_error": "Where two crystals' limits differed by 0.75 eV or more, the one with the lower value had reached the higher measured carrier density in 26 of 26 p-type pairs, mostly against three oxides, and 36 of 47 n-type ones, and in wide gaps the limits can be too hopeful by 0.7 eV or more."}, "notes": ["The limits are from vacancies of Sr, Ti, P and O; the vacancy of a whole PO₄ ion; interstitial Sr, Ti, P and O; the antisites O on Sr, O on Ti, O on P, Sr on O, Ti on O, Ti on Sr, P on O, P on Sr, P on Ti, Sr on Ti and Ti on P. Of the sites of O, only three were calculated. Net charges are in brackets, with any spin. With its electrons paired, each is taken at its usual charges, or, if it has none, at growing charges of both signs, up to one that is too great for it, and beyond 4 only as far as its ions' full charges lead. Unpaired electrons are tried where one of those states has a level for them. A listed state needn't be the defect's stable one anywhere in the gap, and at a high charge may include carriers that the host traps beside it. No molecular ion was calculated as an interstitial. The supercell has 84 atoms, and its images lie 9.8 Å apart. There, at one mean-value k-point, away from Γ, VASP relaxed 179 defect structures with PBEsol, and then, with r²SCAN, each defect's best at each charge that it held. A relaxation stops, often at its first step in the second functional, once it is predicted to gain under 4 meV more in the first or 8 meV in the second, and that gain is counted. One that runs out of steps may have up to 50 meV left. The size correction (after Kumagai and Oba) uses a static permittivity of 12 to 22 by axis.", "A limit is the Fermi level at which the first of these native defects costs nothing, and says nothing of whether a dopant dissolves or is shallow.", "Aligned by the mean electrostatic potential, HSE06's valence-band top lies 0.79 eV below r²SCAN's, and its conduction-band bottom 0.48 eV above r²SCAN's, whose gap is 3.26 eV with the supercell's settings. HSE06 can make a gap this wide too narrow, and both limits too hopeful. In our tests the limits were up to 0.7 eV too hopeful in main-group oxides and nitrides, and the gaps fell shortest in salts, while those of titanates and a tantalate were about right. The chemical potentials are bounded by the crystal's competing phases, calculated in our DFT code with r²SCAN at 0 K, and by O₂ at 1000 K and 1 bar, with free energies from CODATA and the NIST-JANAF tables. Any lower form of its own formula is ignored.", "The remaining notes are on the crystal's structure and ground state.", "In a wide-gap oxide of Ti, V, Nb, Ta, Mo or W, the gap in r²SCAN is typically 0 to 15% below the measured edge of absorption, by our tests."], "caution": "Some of these results are doubtful; see the notes after them.", "values": {"host_band_gap_eV": 4.54, "p_type_limit_above_valence_band_eV": 1.77, "n_type_limit_below_conduction_band_eV": -0.11, "growth_for_these_limits": "the best for each doping", "are_only_lower_bounds": true}, "structure": {"cell": {"a": 7.376, "b": 15.866, "c": 6.767, "beta": 120.54}, "sites": [["Sr", "4a", -0.0018, 0.0444, -0.0021], ["Sr", "4a", 0, 0.3758, 0.5], ["Ti", "4a", 0.2342, 0.2474, 0.2357], ["P", "4a", -0.0007, 0.1626, 0.5003], ["P", "4a", -0.0006, 0.4236, 0.0001], ["O", "4a", 0.0017, 0.2075, 0.0037], ["O", "4a", 0.11, 0.1068, 0.7135], ["O", "4a", 0.1219, 0.3643, 0.214], ["O", "4a", 0.1563, 0.2224, 0.4769], ["O", "4a", 0.1628, 0.4769, 0.9858], ["O", "4a", 0.3371, 0.0233, 0.5168], ["O", "4a", 0.3433, 0.2771, 0.0221], ["O", "4a", 0.3774, 0.1349, 0.2853], ["O", "4a", 0.3889, 0.3935, 0.7876]], "relaxed_in": "r²SCAN", "starting_structure": "a calculated one from the Materials Project"}, "ground_state": {"method": "r²SCAN", "program": "our DFT code", "energy_above_hull_meV_per_atom": 0, "magnetic_order": "none"}, "notes_on_the_results": {"notes": ["p-type limit: 1.77 eV, counted from the valence-band top into the gap. With the Fermi level there, the O vacancy (2+) costs nothing. This is in the growth that favours p-type doping most, with chemical potentials, counted from the elements at 0 K, of −6.56 eV for Sr, −7.78 eV for Ti, −6.31 eV for P and −1.10 eV for O, in equilibrium with O₂ gas at 1000 K and 1 bar, solid TiO₂ from the Materials Project and solid Sr₃(PO₄)₂ from the Materials Project.", "In that growth, with the Fermi level at the valence-band top, the formation energies, in the order in which the donors would pin it, are −3.54 eV for the O vacancy (2+), −4.18 eV for the PO₄ vacancy (3+), −4.09 eV for interstitial Ti (4+), −3.39 eV for Sr on O (4+), −1.68 eV for Ti on Sr (2+), −3.65 eV for Ti on O (6+), −2.91 eV for interstitial P (5+), −1.60 eV for interstitial Ti (3+, spin 1/2), −2.20 eV for Ti on O (5+, spin 1/2), −1.76 eV for P on O (5+), −2.07 eV for P on O (6+, spin 1/2), −0.55 eV for Ti on O (4+), −0.38 eV for interstitial P (4+, spin 1/2), 0.07 eV for P on Ti (+), 0.73 eV for interstitial Sr (2+), 2.00 eV for P on O (4+, spin 1/2), 1.62 eV for P on Sr (3+), 2.24 eV for O on P (4+, spin 3/2), 2.15 eV for Ti on O (3+, spin 1/2), 2.52 eV for Sr on O (3+, spin 1/2), 2.83 eV for O on P (3+, spin 1), 0.99 eV for Ti on Sr (+, spin 1/2), 3.25 eV for P on O (3+), 3.16 eV for O on Sr (2+, spin 1), 3.65 eV for O on P (2+, spin 1/2), 4.78 eV for Sr on O (2+), 5.36 eV for P on O (2+, spin 1/2), 5.65 eV for Ti on O (2+), 3.63 eV for O on Sr (+, spin 1/2), 5.78 eV for O on P (+), 7.83 eV for O on Ti (+, spin 1/2), 8.31 eV for P on O (+) and 9.36 eV for Ti on O (+, spin 1/2). For a lower form of O on P (4+, spin 3/2) and P on O (7+) there is only a rough estimate from PBEsol, by which each would pin the Fermi level later. Around the O vacancy (2+), its 2 nearest Ti (at first 1.75 to 2.01 Å away) move about 0.3 Å outwards.", "n-type limit: −0.11 eV, counted from the conduction-band bottom into the gap, and so inside the band. Only with the Fermi level there would the Sr vacancy (2−) cost nothing. In a gap this wide, the error in that edge leaves it open whether n-type doping is hindered. This is in the growth that favours n-type doping most, with chemical potentials, counted from the elements at 0 K, of −4.04 eV for Sr, −2.73 eV for Ti, 0.00 eV for P and −3.62 eV for O, in equilibrium with elemental P, solid TiO₂ from the Materials Project and solid Sr₃(PO₄)₂ from the Materials Project.", "In that growth, with the Fermi level at the conduction-band bottom, the formation energies, in the order in which the acceptors would pin it, are 0.22 eV for the Sr vacancy (2−), 1.70 eV for the Ti vacancy (4−), 1.11 eV for Sr on Ti (2−), 3.25 eV for O on Sr (4−), 0.95 eV for Ti on P (−), 2.11 eV for interstitial O (2−), 6.23 eV for the P vacancy (5−), 4.57 eV for O on Sr (3−, spin 1/2), 6.75 eV for the P vacancy (4−, spin 1/2), 5.36 eV for the Ti vacancy (3−, spin 1/2), 7.70 eV for O on Ti (4−), 11.24 eV for O on P (5−), 2.64 eV for P on O (−), 10.68 eV for O on P (4−, spin 1/2), 8.33 eV for O on Ti (3−, spin 1/2), 6.22 eV for O on Sr (2−), 10.83 eV for O on P (3−), 4.29 eV for interstitial O (−, spin 1/2), 4.44 eV for the Sr vacancy (−, spin 1/2), 9.37 eV for O on Ti (2−, spin 1), 11.55 eV for O on P (2−, spin 1/2), 9.28 eV for O on Sr (−, spin 1/2), 12.42 eV for O on Ti (−, spin 1/2) and 14.01 eV for O on P (−). Where a defect costs more at a greater charge, by these energies it never takes that charge with the Fermi level in the gap. Around the Sr vacancy (2−), its 11 nearest O (at first 2.59 to 3.13 Å away) move about 0.1 Å outwards.", "O on Sr (4+), O on Sr (3+), O on Ti (2+) and P on Ti (2+) are left out, since each doesn't hold that charge here, and takes electrons from the valence band or from distant atoms. O on P (7−), O on P (6−), Sr on O (2−), Sr on O (−), Ti on O (2−), Ti on O (−), P on O (3−) and P on O (2−) are left out, since each doesn't hold that charge here, and gives electrons to the conduction band or to distant atoms. O on Ti (6−) is left out, since it gave no energy, so a limit may in truth lie deeper in the gap. Whether a defect holds a charge was tested only in PBEsol or r²SCAN, so a state that is left out might be held with the Fermi level between r²SCAN's band edge and HSE06's. The n-type limit lies beyond r²SCAN's own band edge, so such a state could pin the Fermi level sooner. One of the runs for each of O on Sr (4−), O on P (7−) and Sr on O (2−) gave no usable energy, so a cheaper form may have been missed. A hole or an electron in a wide orbital that is made of a band's own states is taken to move with that band's edge from r²SCAN to HSE06. The formation energies above include that change, which is 0.79 eV for O on Ti (+, spin 1/2), 0.79 eV for the Sr vacancy (−, spin 1/2) and 0.79 eV for the Ti vacancy (3−, spin 1/2).", "A self-trapped electron in the perfect crystal, which isn't counted here, costs nothing with the Fermi level 0.80 eV below the conduction-band bottom, so by this method it pins the Fermi level there first."]}, "run_times": {"this_property": ["Our DFT code, r²SCAN single point (28 atoms, 36 k-points): 34 s on 4 vCPUs (Intel Xeon).", "Our DFT code, r²SCAN single point (28 atoms, 120 k-points): 10 s on 16 vCPUs (AMD EPYC).", "Our DFT code, HSE06 single point with band energies (28 atoms, 20 k-points, bands at 1 k-point): 56 s on 16 vCPUs (AMD EPYC).", "Our DFT code, r²SCAN single point with band energies (28 atoms, 60 k-points, bands at 4 k-points): 17 s on 16 vCPUs (Intel Xeon).", "Our DFT code, r²SCAN DFPT Γ-point phonons, permittivity and Born charges with their ground state (28 atoms, 36 k-points, further k-points of its own for the field's response): 4.5 min on 16 vCPUs (Intel Xeon).", "pydefect, finite-size charge corrections, 235 runs: 2 to 7 s each on 4 vCPUs, summing to 11 min.", "Its runs, timed or not, include those on the perfect crystal, and any on an element, but not those behind its hull of competing phases."]}}